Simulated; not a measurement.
{"formula": "Co2PdTa4S12", "space_group": "C2/m", "property": "one free layer's structure and bands, and the energy to peel it off the crystal", "method": {"name": "r²SCAN+rVV10, with HSE06 for the gap that is marked so", "program": "dft", "known_error": "In our tests its exfoliation energies lay within the wide scatter of measurements for three crystals and 35% under the one measurement for a fourth, the gaps of 11 monolayers were on average a fifth narrower than tunnelling spectra give on a substrate (which itself narrows them), and the ionisation energies of three dichalcogenides were within 0.15 eV of the usual values on a substrate, so that with the narrow gaps their affinities came out 0.4 to 0.6 eV too large, while wide-gap BN's ionisation energy was 1.5 eV too small. Those tests were all without HSE06."}, "notes": ["Here k is in the reciprocal vectors of the layer's cell.", "The layer's other figures leave out spin–orbit coupling.", "The shortest contact between the crystal's layers is S–S.", "The layer was relaxed with about 14 Å of vacuum between its images, keeping its symmetry, and wasn't tested for distortions or unstable vibrations. Its cell is converged to about 0.3% by its stress, with any steps made between relaxations in fixed cells.", "The space group and the ground state are the bulk crystal's, as are the sizes of the errors in the later notes, though their warnings about the method hold for the layer too."], "caution": "Some of these results are doubtful; see the notes after them.", "structure": {"free_layer": {"layer_group_in_its_standard_setting": "c2/m11", "cell": {"a": 3.307, "b": 17.524, "gamma": 95.41}, "columns": ["element", "x", "y", "height_Å"], "atoms": [["Co", 0.1418, 0.2836, -1.212], ["Co", 0.8582, 0.7164, 1.212], ["Pd", 0.0, 0.0, 0.0], ["Ta", 0.5753, 0.1506, -0.684], ["Ta", 0.704, 0.4079, -0.548], ["Ta", 0.296, 0.5921, 0.548], ["Ta", 0.4247, 0.8494, 0.684], ["S", 0.6188, 0.2376, -2.52], ["S", 0.1986, 0.3973, -2.28], ["S", 0.0372, 0.0745, -1.951], ["S", 0.7759, 0.5518, -1.144], ["S", 0.9405, 0.881, -1.066], ["S", 0.3595, 0.719, -0.359], ["S", 0.6405, 0.281, 0.359], ["S", 0.0595, 0.119, 1.066], ["S", 0.2241, 0.4482, 1.144], ["S", 0.9628, 0.9255, 1.951], ["S", 0.8014, 0.6027, 2.28], ["S", 0.3812, 0.7624, 2.52]], "relaxed_in": "r²SCAN+rVV10"}, "bulk_crystal": {"cell": {"a": 12.504, "b": 3.305, "c": 18.763, "beta": 112.09}, "sites": [["Co", "4i", 0.2442, 0, 0.2867], ["Pd", "2a", 0, 0, 0], ["Ta", "4i", 0.2493, 0, 0.5903], ["Ta", "4i", 0.366, 0, 0.8478], ["S", "4i", 0.0242, 0, 0.8828], ["S", "4i", 0.1324, 0, 0.4444], ["S", "4i", 0.1974, 0, 0.0782], ["S", "4i", 0.1723, 0, 0.7559], ["S", "4i", 0.3863, 0, 0.4042], ["S", "4i", 0.3855, 0, 0.72]], "relaxed_in": "r²SCAN+rVV10", "starting_structure": "a calculated one from the Open Quantum Materials Database"}}, "values": {"exfoliation_energy_meV_per_Å2": 21.9, "exfoliation_energy_meV_per_atom": 66, "layer_band_gap_eV": 0.17, "layer_gap_is_direct": null, "layer_least_direct_gap_eV": 0.17, "layer_least_direct_gap_at": "k = (0, 0.5)", "layer_band_gap_hse06_eV": 0.54, "layer_band_gap_with_spin_orbit_eV": 0.18, "layer_ionisation_energy_eV": 5.98, "layer_electron_affinity_eV": 5.82, "layer_magnetic_order": "none", "layer_thickness_between_outermost_nuclei_Å": 5.04, "layer_strain_when_freed_percent": {"least": 0.1, "greatest": 0.2}, "layer_spacing_in_the_crystal_Å": 6.25, "shortest_contact_between_layers_Å": 3.32}, "ground_state": {"method": "r²SCAN+rVV10", "program": "dft", "energy_above_hull_meV_per_atom": 0, "magnetic_order": "none"}, "notes_on_the_results": {"notes": ["The layer's gap comes out indirect, with its valence top at k = (0, 0.5) and its conduction bottom at Γ, but by under 0.1 eV, too little for the method to settle.", "In HSE06, by the DFT code, at the same positions and without spin–orbit coupling, the layer's gap is 0.54 eV, direct or nearly so. If this gap lies between the filled and the empty d levels of Co, HSE06 may overstate it, since in pyrite it sets such levels over 1 eV farther apart than GW does (Zhang and Jiang, 2021, Front. Chem. 9, 747972). The crystal's gap in HSE06 is 0.25 eV.", "In the DFT code's r²SCAN+rVV10, the layer's gap is 0.18 eV with spin–orbit coupling and 0.17 eV without. The gaps alone don't show whether it has inverted the bands.", "The remaining notes are on the crystal's structure and ground state.", "The ground state's bands, in r²SCAN+rVV10, touch or overlap only slightly, and that functional can close a real gap."]}, "run_times": {"this_property": ["r²SCAN+rVV10 single point, 12 runs (19 atoms): from 7 s (20 k-points) to 2.2 min (748 k-points) on 16 vCPUs, summing to 13 min.", "r²SCAN+rVV10 relaxation in a fixed cell, 4 runs (19 atoms, 68 k-points, cell with vacuum): from 22 s (4 steps) to 77 s (5 steps) on 16 vCPUs, summing to 3.0 min.", "r²SCAN+rVV10 single point with band energies, 4 runs (19 atoms, 20 k-points, cell with vacuum): from 15 s (bands at 26 k-points) to 63 s (bands at 67 k-points) on 16 vCPUs, summing to 2.4 min.", "HSE06 single point with band energies, 2 runs (19 atoms, 5 k-points, cell with vacuum): 31 s (bands at 5 k-points) and 65 s (bands at 7 k-points) on 32 vCPUs (Intel Xeon).", "HSE06 single point with band energies, 4 runs (19 atoms, 48 k-points): from 57 s to 1.8 min (both of those: bands at 10 k-points) on 16 vCPUs, summing to 4.9 min.", "HSE06 single point (19 atoms, 5 k-points, cell with vacuum): 18 s on 32 vCPUs (Intel Xeon).", "HSE06 single point (19 atoms, 48 k-points): 30 s on 16 vCPUs (AMD EPYC).", "r²SCAN+rVV10+SOC single point with band energies, 2 runs (19 atoms, 20 k-points): 49 s (with a search for the band edges over many further k-points) and 95 s (bands at 12 k-points) on 16 vCPUs.", "Together these used 8.0 vCPU-hours."]}}